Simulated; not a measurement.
{"formula": "Ba2PtS3", "space_group": "Immm", "property": "Bader charges", "method": {"name": "r²SCAN+rVV10, with Bader's analysis of the density", "program": "our DFT code", "known_error": "In our tests on over 100 crystals, our DFT code's and VASP's mean charges of an element differed by 0.01 e in the median, and by about 0.3 e at most, in perchlorates, where our DFT code's match a calculation with all the electrons."}, "notes": ["Sites are numbered by element in the order of the structure's list, and are given only where an element's atoms differ by 0.05 e or more.", "A Bader charge is not an oxidation state: in a salt it's usually smaller, and in an alloy it also counts how the atoms share the space.", "Our own script averages the atoms' charges, and gives any maximum of the density on a bond between two like atoms of a non-metal or metalloid to those atoms.", "Electrons between the atoms, as in an electride, count as an atom's unless the density has a maximum there.", "The values leave out spin–orbit coupling."], "caution": "The crystal's structure or ground state is in some doubt; see the notes after the results.", "structure": {"cell": {"a": 4.388, "b": 4.711, "c": 15.474}, "sites": [["Ba", "4i", 0, 0, 0.3557], ["Pt", "2a", 0, 0, 0], ["S", "2d", 0.5, 0, 0.5], ["S", "4i", 0, 0, 0.1544]], "relaxed_in": "r²SCAN+rVV10", "starting_structure": "a calculated one from the Open Quantum Materials Database"}, "values": {"mean_charges_e": {"Ba": 1.47, "Pt": 0.17, "S": -1.03}, "charges_of_unlike_sites_e": {"S1": -0.86, "S2": -1.12}, "mean_basin_volumes_Å3": {"Ba": 26.2, "Pt": 24.4, "S": 27.7}}, "ground_state": {"method": "r²SCAN+rVV10", "program": "our DFT code", "energy_above_hull_meV_per_atom": 90, "magnetic_order": "ferromagnetic", "kind_of_order_is_decided_in_this_method": false}, "notes_on_the_results": {"notes": ["The remaining notes are on the crystal's structure and ground state.", "The magnetic order is undecided, since no order with opposed spins was tried. DFT often gives a metal weak moments that the real one lacks, so this one's may not be real.", "The moments vanish in a run with spin–orbit coupling, so the magnetic order that is given may exist only without it."]}, "run_times": {"this_property": ["Our DFT code, r²SCAN+rVV10 single point with Bader charges (6 atoms, 576 k-points, spin-polarised): 21 s on 16 vCPUs (AMD EPYC)."]}}